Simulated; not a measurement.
{"material": "amorphous Si₈₃N₁₇ at 2.543 g/cm³", "nominal_atomic_percent": {"N": 17.0, "Si": 83.0}, "how_its_cells_were_made": "Learned potentials (NEPs) cooled 6 melts of about 100 atoms (starting temperature 2600 to 3100 K) at 5.4 to 84 K/ps, at the stated density. Of several coolings of each, the amorphous one of lowest energy was annealed by the learned potential PET-MAD. The amorphous ones were 6 from NEP89. VASP, in r²SCAN+rVV10 without spin, then relaxed each glass's atoms at 0 K. Springs hindered gas molecules from forming while it was hot. The density is an input. So fast a quench leaves far more dangling bonds than a real film has, and the composition may really crystallise or unmix.", "cell": "Number 2 of 6. One cell's values scatter about the glass's.", "atoms_in_the_cell": {"N": 16, "Si": 81}, "structure": {"method": "A learned potential's quench, last relaxed in r²SCAN+rVV10 by our DFT code.", "cubic_cell_side_angstrom": 11.773, "positions_angstrom": {"N": [[2.52, 9.02, 7.0], [2.12, 8.88, 9.9], [11.52, 4.75, 4.07], [3.2, 3.96, 10.0], [0.7, 10.73, 8.34], [11.59, 1.2, 6.98], [0.97, 10.87, 5.55], [6.54, 6.13, 7.56], [1.9, 4.35, 2.2], [1.16, 5.79, 9.44], [4.31, 4.62, 0.8], [11.61, 5.41, 6.96], [0.12, 7.97, 8.16], [10.15, 10.62, 6.64], [9.34, 6.79, 7.8], [1.18, 3.25, 8.33]], "Si": [[9.54, 6.54, 9.57], [0.1, 10.54, 0.26], [4.31, 10.45, 4.57], [4.86, 6.49, 8.0], [7.4, 9.28, 8.58], [11.71, 2.08, 8.46], [7.35, 2.73, 8.27], [9.51, 4.42, 10.68], [1.48, 4.46, 3.91], [11.76, 11.28, 6.89], [7.85, 7.25, 3.13], [1.39, 8.03, 4.02], [8.89, 10.99, 7.79], [8.63, 2.0, 5.35], [10.47, 5.24, 2.73], [0.22, 1.59, 3.78], [0.44, 0.06, 9.69], [4.71, 10.02, 2.3], [10.11, 10.04, 4.96], [2.46, 5.47, 10.53], [11.22, 2.19, 1.63], [7.36, 4.24, 11.52], [7.77, 7.37, 7.3], [5.02, 0.33, 1.29], [2.75, 2.69, 8.86], [10.92, 7.03, 7.05], [10.88, 4.45, 5.69], [2.23, 2.31, 4.78], [10.34, 9.7, 1.84], [3.24, 1.6, 0.56], [6.42, 6.42, 11.45], [4.19, 8.48, 7.1], [9.02, 1.36, 1.58], [1.63, 10.5, 2.23], [7.48, 3.22, 1.8], [1.38, 7.66, 1.58], [1.19, 4.92, 7.93], [3.2, 5.41, 6.76], [8.19, 4.93, 3.19], [6.03, 1.69, 2.84], [7.96, 8.03, 10.58], [7.36, 0.85, 6.9], [4.89, 6.24, 1.43], [4.9, 6.16, 3.84], [3.59, 8.3, 1.16], [7.4, 8.26, 5.2], [6.24, 2.6, 10.3], [3.72, 8.95, 10.66], [5.34, 10.26, 7.96], [5.18, 0.15, 6.3], [8.42, 11.69, 11.57], [7.98, 0.7, 3.59], [10.99, 7.9, 4.87], [4.46, 6.8, 10.22], [0.13, 11.08, 3.96], [2.24, 9.75, 5.42], [1.14, 0.72, 1.13], [8.45, 9.52, 0.52], [6.81, 4.54, 6.88], [6.92, 9.18, 2.2], [10.89, 2.13, 5.72], [10.15, 7.53, 2.73], [3.7, 2.05, 6.72], [2.72, 6.24, 4.64], [1.4, 9.14, 8.32], [4.33, 3.5, 11.21], [3.41, 3.62, 1.9], [4.79, 3.97, 5.79], [9.57, 2.64, 9.18], [0.0, 7.08, 9.68], [11.08, 4.33, 0.66], [5.11, 8.23, 4.96], [4.3, 2.79, 3.85], [4.55, 11.02, 9.98], [8.05, 10.19, 3.99], [8.53, 4.35, 5.37], [9.76, 0.34, 9.74], [2.69, 0.71, 10.16], [6.23, 0.42, 11.1], [0.92, 8.58, 11.19], [1.35, 5.4, 0.89]]}}, "density": {"method": "It's an input.", "g_per_cm3": 2.54}, "pressure": {"method": "The static pressure at that density, in r²SCAN+rVV10 by our DFT code.", "known_error": "It was within 1.5 GPa of VASP's in 19 films. It depends on the quench, and isn't a prediction of a deposited film's stress.", "gpa": 2.6}, "thermal_conductivity": {"method": "Calculated by the harmonic theory of Allen and Feldman, in r²SCAN+rVV10 without spin, by our plane-wave PAW DFT code. That relaxed the cell's atoms again at its volume, to 0.003 eV/Å, and found its force constants by perturbation theory, at 500 eV and the k-point (¼, ¼, ¼). They were interpolated to 4×4×4 wavevectors. The long-ranged forces of the Born charges are left out in this cell, where the filled and empty levels at that k-point, which may be a defect's, lie within 0.5 eV, and the levels there are smeared by 0.05 eV. A mode's diffusivity sums its couplings to the others by the heat flux, and we gave that sum's delta function a Gaussian's standard deviation of 1.3 meV, which is four spacings of the lower half of the modes. The modes have Bose–Einstein statistics, and the structure is frozen at every temperature. Anharmonicity, the long free paths of sound waves, any electrons' heat and a film's interfaces are left out.", "known_error": "It failed its check, and can read far too low. For 17 films of silicon nitride, silicon and carbon at room temperature, it gave a median 0.7 of the measured value, and 0.4 to 1.0 for eight in ten. It told them apart no better than one constant does. Hydrogenated silicon came out at a third of the measured value, and a bulk diamond-like carbon at under a tenth. Three carbon films read 0.8 to 1.5 at room temperature, and 0.4 to 0.9 at 100 K.", "at_300_k_w_per_m_k": 0.821, "along_x_y_and_z_at_300_k_w_per_m_k": [0.825, 0.848, 0.789], "by_temperature_w_per_m_k": {"100 K": 0.451, "150 K": 0.619, "200 K": 0.72, "250 K": 0.781, "300 K": 0.821, "400 K": 0.865, "500 K": 0.888, "600 K": 0.901}}, "run_times": ["r²SCAN+rVV10 relaxation, perturbation theory and Allen–Feldman sums in our DFT code (97 atoms): 667 s on 16 vCPUs (AMD EPYC)."]}